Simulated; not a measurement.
{"formula": "PdAg4", "space_group": "C2/m", "property": "orbital make-up of the electronic states", "method": {"name": "r²SCAN, with Löwdin's projections of the states", "program": "our DFT code", "known_error": "In our tests on 61 crystals, our DFT code and VASP agreed within 0.05 eV on a centre and 1 point on a share nine times in ten, but another choice of orbitals often changes a share by 10 to 60% of itself, and typically moves a centre by 0.1 eV, or by 0.3 for an early metal's d and 0.7 for a metal's p."}, "notes": ["Our DFT code projects the states on free atoms' orbitals, made orthogonal by Löwdin's method, and our own script averages over energy, so counts and shares are approximate.", "A shell's centre is the mean energy of the middle 80% of its filled states, over all its element's atoms, and its marks are the means around their 10% and 90% points. Its count includes its share of the bonds, so a formally empty shell has one too.", "Energies are from the Fermi level, and states are counted down to −12 eV. A shell may have gaps between its marks, so its centre is a mean and needn't be a level. Weight in a distant band can pull a mark far out, and the centre too.", "Densities of states are of both spins, and are converged to about 5%, except beside narrow peaks and in dips. Those at the Fermi level are averaged over about 0.1 eV, so beside a steep edge they take in its tail."], "caution": "Some of these results are doubtful; see the notes after them.", "values": {"filled_shells": {"Pd 4d": {"electrons_per_atom": 9.6, "centre_eV": -2.12, "lower_mark_eV": -4.7, "upper_mark_eV": -1.3}, "Ag 4d": {"electrons_per_atom": 9.9, "centre_eV": -4.63, "lower_mark_eV": -5.9, "upper_mark_eV": -3.1}}, "states_at_the_fermi_level_per_eV_per_atom": 0.26, "mean_states_per_eV_per_atom_in_ranges_from_the_fermi_level": {"−1.5 to 0 eV": 0.39, "−0.3 to 0 eV": 0.26, "0 to 0.3 eV": 0.27, "0 to 1.5 eV": 0.27}, "shares_at_the_fermi_level_percent": {"Pd 4d": 17, "Ag 4d": 12, "the rest": 70}, "states_at_the_fermi_level_per_eV_per_atom_of_its_element": {"Pd 4d": 0.23, "Ag 4d": 0.04}}, "structure": {"cell": {"a": 7.704, "b": 4.701, "c": 5.144, "beta": 115.22}, "sites": [["Pd", "2a", 0, 0, 0], ["Ag", "4i", 0.1996, 0, 0.6002], ["Ag", "4i", 0.3988, 0, 0.1968]], "relaxed_in": "r²SCAN", "starting_structure": "a calculated one from the Alexandria database"}, "ground_state": {"method": "r²SCAN", "program": "our DFT code", "energy_above_hull_meV_per_atom": 36, "magnetic_order": "none"}, "notes_on_the_results": {"notes": ["Within 1.5 eV of the Fermi level the density of states, per eV and atom and averaged over about 0.1 eV, is highest (2.12) at the lower end of that range. Within 1.5 eV of the Fermi level it is lowest (0.26) at −0.20 eV.", "The rest of the states lies in shells that aren't named, such as most elements' outer s, or in no orbital, as between the atoms. At the Fermi level it is so large that the named shells are a poor description. Most metals' empty p shells aren't projected on, so their neighbours' counts and shares take in part of that weight.", "The remaining notes are on the crystal's structure and ground state.", "Another structure of this formula, one built by analogy in space group P4_2/m, lies 32 meV per atom below the crystal."]}, "run_times": {"this_property": ["Our DFT code, r²SCAN single point with density of states (5 atoms, 648 k-points, 4,046-point k-mesh for the density of states): 22 s on 16 vCPUs (AMD EPYC)."]}}